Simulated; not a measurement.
{"formula": "Rb2B10O14(OH)4·H2O", "space_group": "P-1", "property": "refractive index and optical absorption", "method": {"name": "r²SCAN by independent particles, moved to HSE06's gap, without excitons, local fields, phonons or spin–orbit coupling", "program": "dft", "known_error": "In our tests on 54 crystals with direct gaps over 1.2 eV, it missed the refractive index measured below the gap by 3% on average, while Abbe numbers were about a quarter too high, and absorption near the edge was often only half the measured."}, "notes": ["The onsets share the error of HSE06's gap. In our tests on 19 crystals other than halides to which it gave over 6 eV, HSE06 missed the measured gap, mostly an edge of absorption, by 0.65 eV on average, and was usually too narrow.", "The remaining notes are on the crystal's structure and ground state.", "The gap in r²SCAN is typically 20 to 30% too narrow, by our tests."], "caution": "The crystal's structure or ground state is in some doubt; see the notes after the results.", "structure": {"cell": {"a": 7.602, "b": 9.236, "c": 12.104, "alpha": 99.62, "beta": 106.99, "gamma": 91.56}, "sites": [["Rb", "2i", 0.0097, 0.4564, 0.2426], ["Rb", "2i", 0.4026, 0.2087, 0.7092], ["H", "2i", 0.0861, 0.8272, 0.5934], ["H", "2i", 0.1207, 0.3694, 0.4984], ["H", "2i", 0.2824, 0.8503, 0.7758], ["H", "2i", 0.1464, 0.9742, 0.7794], ["H", "2i", 0.2406, 0.1133, 0.1312], ["H", "2i", 0.3596, 0.9158, 0.0225], ["B", "2i", 0.0838, 0.146, 0.9738], ["B", "2i", 0.0871, 0.8415, 0.4334], ["B", "2i", 0.0973, 0.8392, 0.2307], ["B", "2i", 0.1335, 0.6723, 0.0578], ["B", "2i", 0.2787, 0.0259, 0.3992], ["B", "2i", 0.3108, 0.5431, 0.5588], ["B", "2i", 0.325, 0.4572, 0.0587], ["B", "2i", 0.4626, 0.2564, 0.3995], ["B", "2i", 0.4891, 0.7415, 0.9689], ["B", "2i", 0.4924, 0.6361, 0.7659], ["O", "2i", 0.007, 0.742, 0.9799], ["O", "2i", 0.02, 0.7873, 0.3166], ["O", "2i", 0.0276, 0.7762, 0.5106], ["O", "2i", 0.0512, 0.1054, 0.8569], ["O", "2i", 0.1991, 0.9093, 0.7266], ["O", "2i", 0.1752, 0.7147, 0.1745], ["O", "2i", 0.1899, 0.4425, 0.4738], ["O", "2i", 0.2106, 0.965, 0.4768], ["O", "2i", 0.205, 0.5529, 0.0057], ["O", "2i", 0.2125, 0.0762, 0.0473], ["O", "2i", 0.2422, 0.9598, 0.2861], ["O", "2i", 0.3403, 0.5445, 0.6753], ["O", "2i", 0.3775, 0.4613, 0.1752], ["O", "2i", 0.3838, 0.3541, 0.9831], ["O", "2i", 0.3893, 0.1537, 0.4476], ["O", "2i", 0.4097, 0.2636, 0.2838], ["O", "2i", 0.4026, 0.6452, 0.5195], ["O", "2i", 0.4154, 0.7276, 0.8509], ["O", "2i", 0.4432, 0.8427, 0.0495]], "relaxed_in": "r²SCAN", "starting_structure": "a measured one from the Crystallography Open Database"}, "values": {"refractive_index_at_long_wavelengths": 1.52, "electronic_permittivity": 2.31, "refractive_index_at_589_nm": 1.53, "refractive_index_at_589_nm_by_polarisation": {"along a": 1.5, "at 4° from b": 1.52, "nearly perpendicular to the ab plane": 1.56}, "birefringence_at_long_wavelengths": 0.063, "birefringence_at_589_nm": 0.065, "abbe_number": 85, "onset_of_direct_absorption_at_1_per_μm_eV": 8.21, "onset_above_band_gap_eV": 0.48, "onset_of_direct_absorption_at_10_per_μm_eV": 8.73, "direct_absorption_at_589_nm_per_μm": 0, "efficiency_of_an_ideal_solar_cell_0.5_μm_thick_by_direct_absorption_percent": 0.0}, "ground_state": {"method": "r²SCAN", "program": "dft", "energy_above_hull_meV_per_atom": 0, "magnetic_order": "none"}, "notes_on_the_results": {"notes": ["Every transition is moved up by 1.15 eV, which makes the least direct gap 7.79 eV, as in HSE06. The band gap in HSE06 is 7.73 eV, and without phonons nothing is absorbed between the two.", "The transition across r²SCAN's least direct gap, at Γ, is weak: its Kane energy 2|p|²/m is 0.04 eV, as a mean over polarisations. That is summed over the 2 transitions within about 0.03 eV of the lowest. The first transition at that point whose mean Kane energy is 1 eV or more lies 0.99 eV higher.", "Direct absorption that is under 1 per μm, but can still matter in a thick piece, begins at the least direct gap of 7.79 eV.", "Some polarisation reaches 1 per μm at 8.07 eV, and at 8.58 eV all of them do, a spread of 0.51 eV. The first polarisation lies at 8° from b and the last nearly perpendicular to the ab plane, 84° apart.", "Up to 15 eV, the mean ε₂, smoothed by 0.1 eV, has peaks of 2.2 at 9.8 eV and 2.2 at 10.9 eV.", "The remaining notes are on the crystal's structure and ground state.", "The crystal's relaxation moved far from the starting structure."]}, "run_times": {"this_property": ["HSE06 single point with band energies (74 atoms, 12 k-points, bands at 6 k-points): 86 s on 32 vCPUs (Intel Xeon).", "r²SCAN single point with independent-particle optics (74 atoms, 24 k-points, 12-point k-mesh for the optics, 379 bands, k·p interpolation between the k-points): 47 s on 16 vCPUs (AMD EPYC).", "r²SCAN single point with independent-particle optics (74 atoms, 24 k-points, 1 k-point for the optics, 144 empty bands): 35 s on 16 vCPUs (AMD EPYC).", "Together these used 68 vCPU-minutes."]}}